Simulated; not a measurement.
{"formula": "La12GaSi5", "space_group": "Immm", "property": "plasma frequency and Fermi velocity", "method": {"name": "r²SCAN", "program": "The DFT code and BoltzTraP2 26.3.1", "known_error": "In our tests on 28 metals, its plasma frequencies missed the measured ones by 13% in the median and were mostly too high, most of all in the magnets Fe and FeSn, at 1.7 and 2.6 times the measured."}, "notes": ["BoltzTraP2 interpolated the bands from 439 irreducible k-points. The sums over the Fermi surface are at 300 K, without spin–orbit coupling. The plasma frequency is Drude's, unscreened. All electrons are taken to have one mean free path λ, which isn't calculated. Correlations that make electrons heavier are left out."], "structure": {"cell": {"a": 9.924, "b": 10.327, "c": 10.572}, "sites": [["La", "8l", 0, 0.198, 0.2564], ["La", "8m", 0.2874, 0, 0.1766], ["La", "8n", 0.2378, 0.3237, 0], ["Ga", "2a", 0, 0, 0], ["Si", "2c", 0.5, 0.5, 0], ["Si", "4h", 0, 0.38, 0.5], ["Si", "4j", 0.5, 0, 0.3879]], "relaxed_in": "r²SCAN", "starting_structure": "a calculated one from the Alexandria database"}, "values": {"plasma_frequency_eV": 1.52, "rms_fermi_velocity_1e5_m_per_s": 1.85, "resistivity_times_mean_free_path_1e-16_ohm_m2": 43.3, "lowest_plasma_frequency_eV": 1.37, "highest_plasma_frequency_eV": 1.64, "resistivity_times_mean_free_path_along_best_axis_1e-16_ohm_m2": 37.7, "resistivity_times_mean_free_path_along_worst_axis_1e-16_ohm_m2": 53.8}, "ground_state": {"method": "r²SCAN", "program": "dft", "energy_above_hull_meV_per_atom": 38, "magnetic_order": "none"}, "notes_on_the_results": {"notes": ["The plasma frequency is 1.64 eV along c, 1.53 along b and 1.37 along a, with a root mean square of 1.52. On their own k-mesh, these sums have 0.77 states per eV and atom at the Fermi level.", "The resistivity times λ is 37.7 × 10⁻¹⁶ Ω m² along c, 41.4 along b and 53.8 along a, with a harmonic mean of 43.3."]}, "run_times": {"this_property": ["r²SCAN single point with band energies, 7 runs (18 atoms, 96 k-points): from 23 s (bands at 38 k-points) to 86 s (bands at 439 k-points) on 16 vCPUs (AMD EPYC), summing to 6.2 min.", "BoltzTraP2, band interpolation and Boltzmann transport, 4 runs (18 atoms): from 3 s (11 bands, 38 irreducible k-points) to 4 s (12 bands, 439 irreducible k-points) on 4 vCPUs (Intel Xeon), summing to 13 s.", "Together these used 1.7 vCPU-hours."]}}